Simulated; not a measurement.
{"formula": "VCrIr2", "space_group": "P4/mmm", "property": "magnetic ordering temperature, exchange couplings and magnons", "method": {"name": "r²SCAN linear response, with a classical Monte Carlo", "program": "The DFT code and UppASD 6.0.2"}, "notes": ["The spins are turned slightly, with all the electrons free to relax, and the energy is mapped on E = −Σ J e·e over pairs of unit vectors, so a positive J favours parallel spins.", "The response is on a k-mesh of 1,000 points, with 92 empty bands and a smearing of 0.1 eV.", "The Curie–Weiss temperature is much rougher than an ordering temperature, and can have the wrong sign where couplings compete.", "A coupling's neighbours are the number of such pairs that an atom of its first site has, on average.", "The values leave out spin–orbit coupling.", "The remaining notes are on the crystal's structure and ground state.", "r²SCAN puts the magnetic metals Cr, Fe and Co too low in energy beside many of their compounds, so one that has been made can seem unstable, most of all where that element is among its competing phases.", "r²SCAN can give a metal moments that are too large, or that the real one lacks, and can choose the wrong order."], "caution": "Some of these results are doubtful; see the notes after them.", "values": {"neel_temperature_K": 613, "mean_field_temperature_K": 737, "curie_weiss_temperature_K": 299, "model_keeps_the_order": true, "magnon_bandwidth_meV": 308, "fastest_magnon_speed_km_per_s": 45, "mean_spins_with_what_they_induce_μB": {"Cr": 2.12}, "chief_couplings": [{"pair": "Cr–Cr", "distance_Å": 3.61, "neighbours": 2, "spins": "opposed", "J_meV": -9.8}, {"pair": "Cr–Cr", "distance_Å": 3.88, "neighbours": 4, "spins": "opposed", "J_meV": -5.0}, {"pair": "Cr–Cr", "distance_Å": 5.3, "neighbours": 8, "spins": "parallel", "J_meV": 18.4}, {"pair": "Cr–Cr", "distance_Å": 5.49, "neighbours": 4, "spins": "parallel", "J_meV": 1.7}, {"pair": "Cr–Cr", "distance_Å": 8.69, "neighbours": 8, "spins": "opposed", "J_meV": -3.0}, {"pair": "Cr–Cr", "distance_Å": 9.41, "neighbours": 16, "spins": "parallel", "J_meV": -1.2}, {"pair": "Cr–Cr", "distance_Å": 10.99, "neighbours": 4, "spins": "parallel", "J_meV": -2.7}]}, "structure": {"cell": {"a": 3.884, "c": 3.609}, "sites": [["V", "1a", 0, 0, 0], ["Cr", "1c", 0.5, 0.5, 0], ["Ir", "2e", 0, 0.5, 0.5]], "relaxed_in": "r²SCAN", "starting_structure": "a calculated one from the Alexandria database"}, "ground_state": {"method": "r²SCAN", "program": "dft", "energy_above_hull_meV_per_atom": 18, "magnetic_order": "antiferromagnetic"}, "notes_on_the_results": {"notes": ["In this calculation it is a metal.", "All of one atom's couplings add up to: Cr +190 meV. In such a sum each counts as positive where it favours this order. The model fades them out between 7 and 14 Å, and each sum is of the faded ones, though the chief couplings are given whole. In the model, parallel spins lie 57 meV per spin above this order, with the structure held.", "In the model this order is stable against every small turn, so no spiral, canting or other order lies lower.", "The magnons are from linear spin-wave theory without anisotropy. The higher magnons would be broadened by the electrons' spin flips."]}, "run_times": {"this_property": ["r²SCAN single point (8 atoms, 5×5×5 k-mesh, spin-polarised, light settings): 8 s on 4 vCPUs (AMD EPYC).", "r²SCAN single point with exchange couplings (8 atoms, 10×10×10 k-mesh, spin-polarised): 19 min on 16 vCPUs (AMD EPYC).", "UppASD, classical Heisenberg Monte Carlo temperature scan with the model's ground state and spin waves (2 spins and 210 couplings per cell, supercells of some thousands of spins): 36 s on 16 vCPUs (AMD EPYC).", "Together these used 5.2 vCPU-hours."]}}